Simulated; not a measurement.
{"formula": "SrRhPuO6", "space_group": "P-31c", "property": "refractive index and optical absorption", "method": {"name": "r²SCAN by independent particles, moved to HSE06's gap, without excitons, local fields, phonons or spin–orbit coupling", "program": "dft", "known_error": "We have no test on magnets, and in our tests on 54 other crystals with direct gaps over 1.2 eV, it missed the refractive index measured below the gap by 3% on average."}, "notes": ["Spin–orbit coupling, which is left out, splits a partly filled f shell, and may change the gap and this spectrum markedly.", "The onsets share the error of HSE06's gap. We have no test on such magnets, and in our tests on four magnetic dioxides of actinides HSE06 missed the measured gap by 0.3 eV on average.", "The remaining notes are on the crystal's structure and ground state.", "A partly filled 5f shell has several states in r²SCAN, and a calculation can end in one that is up to 0.1 eV per atom above the lowest, with another gap and another ranking of the magnetic orders.", "r²SCAN puts the filled 5f levels of plutonium too high and the empty ones too low, so the real gap may be much wider than r²SCAN's, as it was by 1.5 to 2 eV in our tests of three dioxides.", "With spin–orbit coupling a gap in r²SCAN is usually too narrow, so it needn't be nearer the real one than the gap without.", "r²SCAN can choose the wrong magnetic order, or give one to a crystal that really has none."], "caution": "Some of these results are doubtful; see the notes after them.", "values": {"refractive_index_at_long_wavelengths": 2.53, "electronic_permittivity": 6.39, "refractive_index_at_589_nm": 2.71, "refractive_index_at_589_nm_by_polarisation": {"across c": 2.91, "along c": 2.3}, "birefringence_at_long_wavelengths": 0.541, "birefringence_at_589_nm": 0.609, "abbe_number": null, "onset_of_direct_absorption_at_1_per_μm_eV": 1.91, "onset_above_band_gap_eV": 0.1, "onset_of_direct_absorption_at_10_per_μm_eV": 1.93, "direct_absorption_at_589_nm_per_μm": 17, "efficiency_of_an_ideal_solar_cell_0.5_μm_thick_by_direct_absorption_percent": 23.2}, "structure": {"cell": {"a": 5.217, "c": 11.182}, "sites": [["Sr", "2b", 0, 0, 0], ["Rh", "2c", "1/3", "2/3", 0.25], ["Pu", "2d", "2/3", "1/3", 0.25], ["O", "12i", 0.0015, 0.359, 0.149]], "relaxed_in": "r²SCAN", "starting_structure": "a calculated one from the Alexandria database"}, "ground_state": {"method": "r²SCAN", "program": "dft", "energy_above_hull_meV_per_atom": 84, "magnetic_order": "antiferromagnetic", "kind_of_order_is_decided_in_this_method": false}, "notes_on_the_results": {"notes": ["Every transition is moved up by 1.01 eV, which makes the least direct gap 1.91 eV, as in HSE06. The band gap in HSE06 is 1.81 eV, and without phonons nothing is absorbed between the two.", "The transition across r²SCAN's least direct gap, at Γ, is forbidden or nearly so: its Kane energy 2|p|²/m is under 0.01 eV. No transition at that point up to 3.0 eV higher has a mean Kane energy of 1 eV. But absorption is strong just above that gap, so the transition across the least direct gap doesn't describe the edge.", "Up to 9 eV, the mean ε₂, smoothed by 0.1 eV, has 9 peaks, of which the lowest in energy and the most prominent are 4.5 at 2.0 eV, 4.8 at 4.3 eV, 7.6 at 6.5 eV and 6.3 at 7.7 eV.", "Light of 589 nm lies above the direct gap, so the index there is the real part of a complex one, which we haven't tested and which can change fast with the wavelength. The mean index doesn't rise from 656 nm to 486, where it is 3.49 and 2.52, so it has no Abbe number.", "Sunlight (AM1.5G) offers 19.4 mA/cm² above the band gap of 1.81 eV, of which a film 500 nm thick on a mirror, with no reflection at its front, absorbs 16.7 by direct transitions. With only the radiative loss of a perfect absorber with that gap, a film's efficiency would be 23.2%. That is as uncertain as the absorption near the edge.", "The shift exceeds the gap that it corrects, so the strength of the absorption near the edge is uncertain. Where that absorption is strong, the index is uncertain too, even at long wavelengths. In a magnet one shift for all transitions is crude, and those within an ion's own shell, which colour many such crystals, are missing. With Pu, spin–orbit coupling could lower the edge by anything from almost nothing to about 1.2 eV, and no value from this spectrum is corrected for that. If p, d or f levels of Pu form a band edge, spin–orbit coupling mixes them, which can brighten a weak or forbidden transition, though not one that parity forbids. r²SCAN misplaces the f levels of Pu, so the transitions from or to them are unreliable.", "The remaining notes are on the crystal's structure and ground state.", "The ground state's moments on plutonium are the spins alone, without the orbital moments that spin–orbit coupling brings. The real moments on plutonium, and their order, may be quite different, or they may vanish.", "The magnetic order is undecided, since the lowest states are too close to rank with confidence."]}, "run_times": {"this_property": ["HSE06 single point with band energies, 2 runs (18 atoms, 32 k-points, bands at 2 k-points, spin-polarised): 3.1 to 4.1 min each on 16 vCPUs (Intel Xeon).", "PBEsol+U single point, 6 runs (18 atoms, 12 k-points, spin-polarised): 23 s to 7.5 min each on 4 vCPUs (Intel Xeon), summing to 23 min.", "PBEsol+U search for the lowest filling of the orbitals (18 atoms, 12 k-points, spin-polarised, light settings): 51 s on 4 vCPUs (Intel Xeon).", "PBEsol+U single point, with its SCF unconverged, 2 runs (18 atoms, 12 k-points, spin-polarised): 88 s to 1.9 min each on 4 vCPUs (Intel Xeon).", "r²SCAN single point with independent-particle optics, 2 runs (18 atoms, 196 k-points, spin-polarised): 78 s (1 k-point for the optics, 68 empty bands) and 12 min (100 empty bands, k·p interpolation between the k-points) on 16 vCPUs (Intel Xeon).", "Together these used 7.2 vCPU-hours."]}}